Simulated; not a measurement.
{"material": "Pmmn Cu₃Sn(100) on P6₂22 NbSi₂(0001)", "family": "joints between two conductors", "design": {"substrate": "NbSi2", "film": "Cu3Sn", "fit": 1}, "method": "One abrupt interface between two stoichiometric slabs in vacuum, at 0 K, with the film strained to the substrate. Indices are on the axes of each space group's standard setting. Each crystal was relaxed beforehand in r²SCAN+rVV10 in VASP. The learned potential PET-MAD ranked its faces and endings, and with D3 chose the arrangement, and but for magnetic metals and some other magnets set the film's thinning and inner displacements and each slab's far face, which DFT holds as they are. r²SCAN+rVV10 in our DFT code (PAW, 480 eV, dipole correction) relaxed up to 6 Å on each side of the interface, and the same atoms of each slab alone, for up to three pairs of endings. The values are those of the pair with the highest work of separation less the cost of its two cuts, which is the potential's less what the bare slabs gain in DFT.", "check_against_measurements": {"summary": "The works were compared with published values for 30 pairs. The 6 pairs of solid elements, whose values rest on estimated surface energies, were 0.27 J/m² off (root mean square), but the 24 of a metal on a carbide, nitride or boride, mostly measured as liquid drops and then raised by 28% (the median by which the solid metals' calculated surface energies exceed their liquids' measured surface tensions), were 1.3 J/m² too high on average, and their differences hardly beat predicting none (1.15 against 1.26 J/m²). The work functions of 41 faces, nearly all of elements, were 0.31 eV off, and 0.11 eV too low on average. Works between other compounds, and the distance, are unchecked. About a fifth of the library was added after this comparison: most of its magnets, ordered alloys and semimetals, every crystal of over 24 atoms, and those with Pr, Nd or a noble gas.", "properties": {"work of separation": {"bar": "missed, with an error in a change of 1.18 J/m², against a bar of 0.45 and 1.44 for predicting no change", "least_change_taken_as_resolved": "1.45 J/m²"}, "contact potential": {"bar": "missed, with an error in a change of 0.41 eV, against a bar of 0.30 and 0.82 for predicting no change", "least_change_taken_as_resolved": "0.45 eV"}}}, "warnings": ["Nothing tests how far the two crystals would react in time, or whether this interface could be grown. Other faces, endings or oxygen contents can give very different values."], "substrate": {"formula": "NbSi2", "space_group": "P6_222", "lattice_lengths_A": [4.785, 4.785, 6.576], "face": "(0001)", "cells_in_the_ending": 1, "outer_planes_before_relaxing": "NbSi₂, NbSi₂ at 2.2 Å", "on_the_relaxed_bare_face": "each element's outermost atom lies at a depth of 0.0 Å for Si and 0.1 Å for Nb", "bare_work_function_eV": 4.09}, "film": {"formula": "Cu3Sn", "space_group": "Pmmn", "lattice_lengths_A": [4.282, 5.459, 4.757], "face": "(100)", "cells_in_the_ending": 1, "outer_planes_before_relaxing": "Cu₃Sn, Cu₃Sn at 2.1 Å", "on_the_relaxed_bare_face": "each element's outermost atom lies at a depth of 0.0 Å for Sn and 0.3 Å for Cu", "note": "The lattice lengths are the unstrained crystal's, and the bare levels the strained film's.", "bare_work_function_eV": 4.75}, "fit": "3 cells of Cu₃Sn(100) on 4 of NbSi₂(0001), with [001] along [11-20], in 79.3 Å² and 144 atoms; the film is strained by +1.2% and +0.6% in the plane and −0.6% along its normal", "values": {"work_of_separation_J_per_m2": 2.96, "shortest_distance_across_A": 2.32, "contact_potential_eV": 0.66}, "standard_errors": {}, "definitions": {"work_of_separation_J_per_m2": "The energy to part the interface into two relaxed slabs, with the film still strained.", "shortest_distance_across_A": "The shortest distance between an atom of the substrate and one of the film.", "contact_potential_eV": "The film's work function less the substrate's, on the bare faces that join."}, "search": ["the learned potential PET-MAD, with D3's dispersion, relaxed 32 placings, and has a work of separation of 3.17 J/m² for this one", "NbSi₂ ends, before relaxing and in one cell of its face, in NbSi₂, NbSi₂ at 2.2 Å", "Cu₃Sn ends, before relaxing and in one cell of its face, in Cu₃Sn, Cu₃Sn at 2.1 Å"], "other_endings": [], "bonding": "shortest distance across 2.32 Å (Cu–Si, the film's atom first); contacts within 1.17 times their covalent radii and 0.7 Å of both atoms' shortest: Cu–Si 20.2 per nm² at 2.32–2.62 Å, Cu–Nb 11.3 per nm² at 2.74–3.00 Å, Sn–Si 2.5 per nm² at 2.78–2.80 Å, Sn–Nb 5.0 per nm² at 2.85–3.53 Å", "structure": {"cell_A": [[4.785, 0.0, 0.0], [0.0, 16.574, 0.0], [0.0, 0.0, 38.4]], "symbols": "Nb Si Si Nb Si Si Nb Si Si Nb Si Si Nb Si Si Nb Si Si Nb Si Si Nb Si Si Nb Si Si Nb Si Si Nb Si Si Nb Si Si Nb Si Si Nb Si Si Nb Si Si Nb Si Si Nb Si Si Nb Si Si Nb Si Si Nb Si Si Nb Si Si Nb Si Si Nb Si Si Nb Si Si Cu Cu Cu Sn Cu Cu Cu Sn Cu Cu Cu Sn Cu Cu Cu Sn Cu Cu Cu Sn Cu Cu Cu Sn Cu Cu Cu Sn Cu Cu Cu Sn Cu Cu Cu Sn Cu Cu Cu Sn Cu Cu Cu Sn Cu Cu Cu Sn Cu Cu Cu Sn Cu Cu Cu Sn Cu Cu Cu Sn Cu Cu Cu Sn Cu Cu Cu Sn Cu Cu Cu Sn", "substrate_atoms": 72, "positions_from_the_learned_potential_A": [[0.0, 4.15, 7.3], [2.45, 2.78, 7.24], [4.72, 1.37, 7.24], [1.19, 2.07, 9.44], [3.53, 3.49, 9.42], [3.64, 0.66, 9.42], [3.59, 2.07, 11.6], [1.25, 3.49, 11.61], [1.15, 0.66, 11.61], [0.0, 4.15, 13.8], [2.39, 2.83, 13.79], [0.0, 1.33, 13.79], [1.2, 2.07, 15.98], [3.53, 3.47, 15.97], [3.65, 0.64, 15.95], [3.58, 2.02, 18.08], [1.18, 3.46, 18.27], [1.13, 0.6, 18.15], [2.39, 8.29, 7.3], [0.05, 6.92, 7.24], [2.33, 5.51, 7.24], [3.58, 6.22, 9.44], [1.14, 7.64, 9.42], [1.25, 4.8, 9.42], [1.2, 6.22, 11.6], [3.64, 7.63, 11.61], [3.54, 4.8, 11.61], [2.39, 8.29, 13.8], [0.0, 6.97, 13.81], [2.39, 5.47, 13.81], [3.59, 6.21, 16.01], [1.14, 7.64, 15.98], [1.26, 4.78, 15.99], [1.23, 6.22, 18.08], [3.61, 7.7, 18.16], [3.63, 4.73, 18.16], [0.0, 12.43, 7.3], [2.45, 11.07, 7.24], [4.72, 9.66, 7.24], [1.19, 10.36, 9.44], [3.53, 11.78, 9.42], [3.64, 8.94, 9.42], [3.59, 10.36, 11.6], [1.25, 11.78, 11.61], [1.15, 8.94, 11.61], [4.78, 12.43, 13.78], [2.39, 11.1, 13.79], [4.78, 9.6, 13.79], [1.19, 10.36, 15.98], [3.52, 11.78, 15.94], [3.65, 8.96, 15.97], [3.58, 10.4, 18.08], [1.12, 11.82, 18.16], [1.19, 8.96, 18.26], [2.39, 0.0, 7.3], [0.05, 15.21, 7.24], [2.33, 13.8, 7.24], [3.58, 14.5, 9.44], [1.14, 15.92, 9.42], [1.25, 13.09, 9.42], [1.2, 14.5, 11.6], [3.64, 15.92, 11.61], [3.54, 13.09, 11.61], [2.39, 0.0, 13.78], [0.01, 15.26, 13.77], [2.38, 13.74, 13.77], [3.59, 14.5, 15.92], [1.14, 15.9, 15.94], [1.25, 13.1, 15.95], [1.22, 14.5, 18.06], [3.59, 15.86, 18.15], [3.6, 13.14, 18.15], [0.97, 11.75, 30.81], [3.58, 10.3, 30.82], [3.59, 7.67, 30.83], [1.18, 8.99, 31.16], [2.82, 8.99, 28.77], [0.34, 10.3, 28.79], [0.33, 7.66, 28.79], [2.73, 11.75, 28.79], [0.97, 11.75, 26.7], [3.6, 10.34, 26.68], [3.6, 7.63, 26.68], [1.19, 8.98, 26.63], [2.91, 8.98, 24.58], [0.32, 10.41, 24.58], [0.28, 7.57, 24.57], [2.72, 11.76, 24.56], [0.95, 11.73, 22.44], [3.63, 10.26, 22.53], [3.57, 7.67, 22.45], [1.19, 8.96, 22.47], [2.72, 8.93, 20.25], [0.4, 10.32, 20.29], [0.2, 7.72, 20.23], [2.77, 11.7, 20.53], [0.97, 6.22, 30.81], [3.58, 4.77, 30.82], [3.59, 2.15, 30.83], [1.18, 3.46, 31.16], [2.82, 3.46, 28.77], [0.34, 4.78, 28.79], [0.33, 2.14, 28.79], [2.73, 6.22, 28.79], [0.97, 6.22, 26.7], [3.6, 4.81, 26.68], [3.6, 2.11, 26.68], [1.19, 3.46, 26.63], [2.92, 3.47, 24.58], [0.28, 4.87, 24.57], [0.32, 2.03, 24.58], [2.69, 6.22, 24.57], [0.86, 6.22, 22.49], [3.57, 4.77, 22.45], [3.63, 2.19, 22.53], [1.19, 3.49, 22.47], [2.72, 3.51, 20.26], [0.21, 4.73, 20.23], [0.39, 2.13, 20.31], [2.65, 6.22, 20.52], [0.97, 0.7, 30.81], [3.58, 15.82, 30.82], [3.59, 13.2, 30.83], [1.18, 14.51, 31.16], [2.82, 14.51, 28.77], [0.34, 15.83, 28.79], [0.33, 13.19, 28.79], [2.73, 0.7, 28.79], [0.97, 0.7, 26.7], [3.6, 15.86, 26.68], [3.6, 13.16, 26.68], [1.19, 14.51, 26.63], [2.95, 14.51, 24.57], [0.32, 15.92, 24.55], [0.32, 13.09, 24.55], [2.72, 0.68, 24.56], [0.95, 0.72, 22.44], [3.66, 15.81, 22.45], [3.66, 13.2, 22.45], [1.25, 14.51, 22.41], [2.99, 14.51, 20.23], [0.35, 15.92, 20.26], [0.35, 13.1, 20.26], [2.76, 0.74, 20.53]], "relaxed_positions_A": [[0.0, 4.15, 7.3], [2.45, 2.78, 7.24], [4.72, 1.37, 7.24], [1.19, 2.07, 9.44], [3.53, 3.49, 9.42], [3.64, 0.66, 9.42], [3.59, 2.07, 11.6], [1.25, 3.49, 11.61], [1.15, 0.66, 11.61], [0.01, 4.15, 13.81], [2.4, 2.83, 13.8], [0.01, 1.33, 13.8], [1.22, 2.07, 16.01], [3.52, 3.48, 15.99], [3.69, 0.63, 15.97], [3.62, 2.03, 18.1], [1.12, 3.45, 18.31], [1.29, 0.62, 18.14], [2.39, 8.29, 7.3], [0.05, 6.92, 7.24], [2.33, 5.51, 7.24], [3.58, 6.22, 9.44], [1.14, 7.64, 9.42], [1.25, 4.8, 9.42], [1.2, 6.22, 11.6], [3.64, 7.63, 11.61], [3.54, 4.8, 11.61], [2.4, 8.29, 13.8], [0.01, 6.97, 13.82], [2.39, 5.48, 13.81], [3.6, 6.22, 16.03], [1.13, 7.66, 16.01], [1.28, 4.79, 16.01], [1.22, 6.23, 18.11], [3.63, 7.7, 18.21], [3.67, 4.75, 18.21], [0.0, 12.43, 7.3], [2.45, 11.07, 7.24], [4.72, 9.66, 7.24], [1.19, 10.36, 9.44], [3.53, 11.78, 9.42], [3.64, 8.94, 9.42], [3.59, 10.36, 11.6], [1.25, 11.78, 11.61], [1.15, 8.94, 11.61], [4.79, 12.44, 13.79], [2.4, 11.11, 13.81], [4.79, 9.62, 13.8], [1.21, 10.37, 16.01], [3.54, 11.79, 15.98], [3.66, 8.96, 15.99], [3.62, 10.41, 18.11], [1.25, 11.82, 18.14], [1.14, 8.99, 18.32], [2.39, 0.0, 7.3], [0.05, 15.21, 7.24], [2.33, 13.8, 7.24], [3.58, 14.5, 9.44], [1.14, 15.92, 9.42], [1.25, 13.09, 9.42], [1.2, 14.5, 11.6], [3.64, 15.92, 11.61], [3.54, 13.09, 11.61], [2.4, 0.01, 13.79], [0.01, 15.27, 13.78], [2.39, 13.75, 13.78], [3.61, 14.5, 15.94], [1.14, 15.88, 15.98], [1.27, 13.12, 15.98], [1.19, 14.5, 18.18], [3.48, 15.83, 18.19], [3.5, 13.17, 18.18], [0.92, 11.74, 30.87], [3.54, 10.28, 30.88], [3.54, 7.66, 30.88], [1.13, 8.97, 31.22], [2.78, 8.97, 28.83], [0.29, 10.29, 28.85], [0.29, 7.65, 28.85], [2.68, 11.73, 28.85], [0.92, 11.73, 26.75], [3.55, 10.32, 26.74], [3.55, 7.62, 26.74], [1.15, 8.97, 26.69], [2.91, 8.99, 24.66], [0.27, 10.47, 24.65], [0.22, 7.53, 24.64], [2.65, 11.81, 24.58], [0.84, 11.73, 22.47], [3.61, 10.22, 22.62], [3.57, 7.66, 22.51], [1.19, 8.93, 22.58], [2.62, 8.79, 20.2], [0.24, 10.07, 20.44], [0.18, 7.59, 20.31], [2.6, 11.5, 20.57], [0.92, 6.21, 30.87], [3.54, 4.76, 30.88], [3.54, 2.14, 30.88], [1.13, 3.45, 31.22], [2.78, 3.45, 28.83], [0.29, 4.77, 28.85], [0.29, 2.13, 28.85], [2.68, 6.21, 28.85], [0.92, 6.21, 26.75], [3.55, 4.8, 26.74], [3.55, 2.09, 26.74], [1.15, 3.44, 26.69], [2.9, 3.43, 24.66], [0.22, 4.87, 24.64], [0.27, 1.94, 24.65], [2.64, 6.21, 24.64], [0.84, 6.2, 22.57], [3.58, 4.75, 22.51], [3.62, 2.19, 22.62], [1.2, 3.48, 22.57], [2.63, 3.62, 20.19], [0.19, 4.81, 20.31], [0.26, 2.34, 20.43], [2.63, 6.2, 20.58], [0.92, 0.69, 30.87], [3.54, 15.81, 30.88], [3.54, 13.18, 30.88], [1.13, 14.5, 31.22], [2.78, 14.5, 28.83], [0.29, 15.82, 28.85], [0.29, 13.17, 28.85], [2.68, 0.68, 28.85], [0.92, 0.68, 26.75], [3.55, 15.85, 26.74], [3.55, 13.14, 26.74], [1.15, 14.49, 26.69], [2.86, 14.5, 24.55], [0.29, 15.8, 24.48], [0.29, 13.19, 24.48], [2.65, 0.61, 24.58], [0.85, 0.68, 22.46], [3.53, 15.8, 22.42], [3.53, 13.19, 22.42], [1.09, 14.5, 21.71], [3.39, 14.5, 20.21], [0.14, 16.46, 20.01], [0.12, 12.53, 20.04], [2.62, 0.92, 20.57]], "largest_force_eV_per_A": 0.043}, "run_times": ["structure search with the learned potential PET-MAD and D3 (144 atoms): 166 s on 16 vCPUs (Intel Xeon).", "r²SCAN+rVV10 relaxation of a slab in our DFT code, 3 runs (72 to 144 atoms): 153 to 1,124 s each on 16 vCPUs (Intel Xeon).", "r²SCAN+rVV10 single point of a slab in our DFT code, 3 runs (72 to 144 atoms): 81 to 388 s each on 16 vCPUs (Intel Xeon)."]}